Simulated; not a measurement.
{"material": "amorphous Si₃N₄ on Ge", "family": "amorphous insulators on silicon, germanium and other cubic channels", "design": {"channel": "Ge", "host": "Si", "guest": null, "share": 0.3, "nitrogen": 1}, "what": "one periodic stack of amorphous Si₃N₄ and Ge(001), with two interfaces", "formula": "Ge88N108Si73", "method": "A stack is periodic, with two abrupt interfaces on Ge(001), and has no native oxide, interlayer, hydrogen or fixed charge. The insulator has just enough extra anions to take the electrons of the faces' cut bonds. The insulator was melted and quenched between the faces by the learned potential PET-MAD, with every mass set to 25 u, under restraints that keep the channel whole, its back bonds free of anions, the anions apart and the film unpolarised. Then r²SCAN relaxed it for up to about eight steps at one k-point, with the channel's inner planes held, and lined up the two sides by the potentials at their atoms. The insulator's edges are medians over 4 cells of the glass alone, which PET-MAD quenched and r²SCAN relaxed. They are from PBE0 with 1/ε∞ of exact exchange, in one snapshot of PET-MAD's zero-point and 300 K vibrations. The channel's edges are HSE06's at r²SCAN's lattice, with the valence edge raised as spin–orbit coupling raises r²SCAN's. The code is our DFT code, but for the channel's lattice and spin–orbit shift and the glass's ε∞, which are VASP's.", "check_against_measurements": {"summary": "This method failed its check, against internal photoemission from one group on 12 channels and photoemission from seven groups on silicon. Between channels, a change in the insulator's conduction edge over the channel's valence edge was 0.68 eV off (root mean square), where 0.5 was allowed and predicting no change gives 0.70. A change of insulator was 0.69 eV off for electrons, against 0.64, and 0.87 for holes, against 0.92. Without silica, both were about twice as far off as predicting no change. Against internal photoemission, the conduction edges of insulators other than silica lay 0.5 eV too low on silicon, on average, and 0.5 eV too high on germanium. Barriers for holes were 0.7 eV too high on average, and Al₂O₃'s and HfO₂'s on silicon 0.9 to 2.3 eV too high. Nine of the alloy channels weren't compared, SiGe among them. The channel's gap, which the barrier for electrons subtracts, is unchecked, as are the density, the permittivity and the bonds.", "properties": {}}, "caveats": ["The potential feels no long-range field, and it sets where the ions near the interface end up, and so the interface's dipole. Melting eight pairs again in r²SCAN moved their mean barriers by up to 0.7 eV, and the standard errors leave that out.", "A stack has a gap if r²SCAN gives it over 0.3 eV at its one k-point. The others are averaged in, and the mean is unsound if they are the majority.", "By our own rule, a cell is partly crystallised if its cations' strongest Bragg peak is over half a perfect crystal's. Glassy ones have 0.15 to 0.4 of it, and some lie between.", "The hybrid's gaps of these glasses can miss those of real films by about 2 eV either way. Silica's is 9.9 eV against a measured 8.9 (Afanas'ev and Stesmans, 2000)."], "this_stack": {"electron_barrier_ev": null, "hole_barrier_ev": null, "r2scan_gap_at_one_k_point_ev": 0.036}, "mean_of_all_stacks": {"electron_barrier_ev": null, "hole_barrier_ev": null, "percent_with_a_gap": 10.0}, "partly_crystallised": false, "strongest_bragg_peak_of_the_cations": 0.147, "mean_atom_of_the_channel_faces": {"bonds_to_insulator_anions": 1.938, "bonds_to_insulator_cations": 0.625, "bonds_along_the_face": 0.0, "share_with_under_four_bonds": 0.125}, "largest_force_left_ev_angstrom": 0.081, "quench_ps": 13.8, "structure_from_learned_potential": {"lattice_angstrom": [[11.361, 0.0, 0.0], [0.0, 11.361, 0.0], [0.0, 0.0, 33.086]], "sites_fractional": [["Ge", 0.9924, 0.9827, 0.4665], ["Ge", 0.3008, 0.2938, 0.4444], ["Ge", 0.0164, 0.51, 0.4287], ["Ge", 0.2224, 0.7528, 0.423], ["Ge", 0.5458, 0.0335, 0.4215], ["Ge", 0.7623, 0.2606, 0.4113], ["Ge", 0.5113, 0.5078, 0.4254], ["Ge", 0.7253, 0.7287, 0.4432], ["Ge", 0.139, 0.3722, 0.3915], ["Ge", 0.375, 0.1374, 0.3915], ["Ge", 0.099, 0.9077, 0.389], ["Ge", 0.378, 0.6373, 0.3865], ["Ge", 0.6263, 0.3889, 0.3768], ["Ge", 0.9018, 0.1055, 0.386], ["Ge", 0.6418, 0.8697, 0.3877], ["Ge", 0.877, 0.6342, 0.3906], ["Ge", 0.0093, 0.2499, 0.3452], ["Ge", 0.2495, 0.0062, 0.3465], ["Ge", 0.0008, 0.759, 0.3453], ["Ge", 0.2551, 0.502, 0.3454], ["Ge", 0.497, 0.2514, 0.3428], ["Ge", 0.7599, 0.0015, 0.343], ["Ge", 0.5061, 0.7546, 0.3441], ["Ge", 0.7599, 0.5147, 0.3422], ["Ge", 0.125, 0.125, 0.3005], ["Ge", 0.375, 0.375, 0.3005], ["Ge", 0.125, 0.625, 0.3005], ["Ge", 0.375, 0.875, 0.3005], ["Ge", 0.625, 0.125, 0.3005], ["Ge", 0.875, 0.375, 0.3005], ["Ge", 0.625, 0.625, 0.3005], ["Ge", 0.875, 0.875, 0.3005], ["Ge", 0.0, 0.0, 0.2575], ["Ge", 0.25, 0.25, 0.2575], ["Ge", 0.0, 0.5, 0.2575], ["Ge", 0.25, 0.75, 0.2575], ["Ge", 0.5, 0.0, 0.2575], ["Ge", 0.75, 0.25, 0.2575], ["Ge", 0.5, 0.5, 0.2575], ["Ge", 0.75, 0.75, 0.2575], ["Ge", 0.125, 0.375, 0.2146], ["Ge", 0.375, 0.125, 0.2146], ["Ge", 0.125, 0.875, 0.2146], ["Ge", 0.375, 0.625, 0.2146], ["Ge", 0.625, 0.375, 0.2146], ["Ge", 0.875, 0.125, 0.2146], ["Ge", 0.625, 0.875, 0.2146], ["Ge", 0.875, 0.625, 0.2146], ["Ge", 0.0, 0.25, 0.1717], ["Ge", 0.25, 0.0, 0.1717], ["Ge", 0.0, 0.75, 0.1717], ["Ge", 0.25, 0.5, 0.1717], ["Ge", 0.5, 0.25, 0.1717], ["Ge", 0.75, 0.0, 0.1717], ["Ge", 0.5, 0.75, 0.1717], ["Ge", 0.75, 0.5, 0.1717], ["Ge", 0.125, 0.125, 0.1288], ["Ge", 0.375, 0.375, 0.1288], ["Ge", 0.125, 0.625, 0.1288], ["Ge", 0.375, 0.875, 0.1288], ["Ge", 0.625, 0.125, 0.1288], ["Ge", 0.875, 0.375, 0.1288], ["Ge", 0.625, 0.625, 0.1288], ["Ge", 0.875, 0.875, 0.1288], ["Ge", 0.002, 0.0028, 0.0845], ["Ge", 0.2528, 0.2471, 0.0864], ["Ge", 0.0024, 0.4959, 0.0848], ["Ge", 0.2452, 0.7602, 0.0851], ["Ge", 0.5058, 0.9899, 0.0873], ["Ge", 0.7539, 0.2497, 0.0842], ["Ge", 0.5041, 0.5028, 0.0832], ["Ge", 0.7457, 0.7503, 0.0855], ["Ge", 0.1009, 0.333, 0.0422], ["Ge", 0.3845, 0.12, 0.0462], ["Ge", 0.1213, 0.8848, 0.0386], ["Ge", 0.3736, 0.6377, 0.0424], ["Ge", 0.6314, 0.3761, 0.04], ["Ge", 0.8744, 0.1187, 0.0385], ["Ge", 0.588, 0.8361, 0.0431], ["Ge", 0.8639, 0.6163, 0.0434], ["Ge", 0.9464, 0.2288, 0.9737], ["Ge", 0.2617, 0.0115, 0.9961], ["Ge", 0.0087, 0.7257, 0.0026], ["Ge", 0.2088, 0.5058, 0.0249], ["Ge", 0.5295, 0.2183, 0.0029], ["Ge", 0.714, 0.9795, 0.0097], ["Ge", 0.3854, 0.7396, 0.9745], ["Ge", 0.7741, 0.4745, 0.9926], ["N", 0.6838, 0.96, 0.871], ["Si", 0.5259, 0.145, 0.588], ["N", 0.0824, 0.5196, 0.9118], ["N", 0.5761, 0.0102, 0.476], ["N", 0.2246, 0.9344, 0.7541], ["N", 0.9781, 0.3612, 0.6058], ["Si", 0.4575, 0.8346, 0.7015], ["N", 0.3625, 0.0041, 0.5193], ["Si", 0.7696, 0.8342, 0.7664], ["N", 0.6879, 0.9804, 0.7848], ["Si", 0.7841, 0.0433, 0.7409], ["N", 0.5016, 0.6667, 0.9436], ["N", 0.5599, 0.16, 0.8418], ["Si", 0.6376, 0.72, 0.6364], ["Si", 0.2861, 0.0693, 0.77], ["Si", 0.7485, 0.1157, 0.5485], ["N", 0.2522, 0.2215, 0.4957], ["Si", 0.9511, 0.4896, 0.497], ["Si", 0.1657, 0.9971, 0.8525], ["Si", 0.4335, 0.7343, 0.7722], ["N", 0.7639, 0.7486, 0.9216], ["N", 0.0547, 0.2989, 0.6887], ["Si", 0.1297, 0.6273, 0.9439], ["Si", 0.227, 0.6793, 0.569], ["N", 0.1146, 0.5999, 0.995], ["Si", 0.8805, 0.6885, 0.5294], ["Si", 0.4975, 0.3702, 0.5041], ["N", 0.2243, 0.284, 0.8781], ["Si", 0.9877, 0.7882, 0.822], ["Si", 0.057, 0.3224, 0.5663], ["N", 0.4411, 0.4384, 0.5459], ["Si", 0.7144, 0.3596, 0.8065], ["N", 0.2821, 0.5862, 0.6658], ["Si", 0.0659, 0.4468, 0.7094], ["Si", 0.4105, 0.3301, 0.6763], ["Si", 0.7434, 0.4911, 0.8654], ["N", 0.7008, 0.5241, 0.9507], ["Si", 0.3718, 0.8367, 0.8475], ["N", 0.8085, 0.8997, 0.7236], ["N", 0.8974, 0.1099, 0.7587], ["Si", 0.9286, 0.1757, 0.8019], ["N", 0.8449, 0.9166, 0.6448], ["Si", 0.5491, 0.5215, 0.579], ["Si", 0.1812, 0.8272, 0.7867], ["N", 0.0683, 0.7204, 0.7816], ["N", 0.4135, 0.4025, 0.629], ["N", 0.3538, 0.3034, 0.8181], ["N", 0.4361, 0.7263, 0.8723], ["Si", 0.3579, 0.3599, 0.8691], ["Si", 0.1658, 0.189, 0.6886], ["N", 0.767, 0.1594, 0.499], ["N", 0.2352, 0.7845, 0.4783], ["N", 0.4086, 0.432, 0.7162], ["Si", 0.1395, 0.6067, 0.649], ["Si", 0.4835, 0.1816, 0.9326], ["Si", 0.0036, 0.5539, 0.8674], ["N", 0.8476, 0.3394, 0.4482], ["N", 0.2545, 0.1002, 0.9445], ["N", 0.6289, 0.1785, 0.4293], ["Si", 0.391, 0.5561, 0.632], ["N", 0.6089, 0.1952, 0.6251], ["N", 0.8503, 0.8471, 0.81], ["N", 0.6958, 0.7937, 0.5914], ["N", 0.4421, 0.0973, 0.7737], ["Si", 0.7129, 0.6169, 0.7089], ["N", 0.3148, 0.7714, 0.8041], ["N", 0.5016, 0.8595, 0.7523], ["N", 0.68, 0.1433, 0.9986], ["N", 0.4043, 0.6854, 0.7247], ["Si", 0.7277, 0.9213, 0.68], ["Si", 0.2414, 0.9026, 0.5121], ["N", 0.5951, 0.8367, 0.6706], ["N", 0.0659, 0.2609, 0.8064], ["Si", 0.3674, 0.1568, 0.5227], ["N", 0.07, 0.1689, 0.5552], ["N", 0.3489, 0.912, 0.6815], ["N", 0.5985, 0.0596, 0.5549], ["Si", 0.1597, 0.1931, 0.914], ["N", 0.9579, 0.1364, 0.6313], ["Si", 0.5109, 0.9616, 0.5196], ["N", 0.1336, 0.9962, 0.4982], ["N", 0.4203, 0.4076, 0.4595], ["Si", 0.897, 0.2495, 0.4847], ["N", 0.0047, 0.1528, 0.4722], ["Si", 0.9177, 0.7672, 0.9094], ["N", 0.9708, 0.7017, 0.865], ["Si", 0.208, 0.2406, 0.8274], ["N", 0.5149, 0.8238, 0.5298], ["N", 0.1417, 0.6164, 0.4399], ["Si", 0.7283, 0.1176, 0.9483], ["Si", 0.5495, 0.3878, 0.7331], ["N", 0.213, 0.3649, 0.5734], ["Si", 0.5065, 0.6086, 0.8503], ["N", 0.3878, 0.1899, 0.5769], ["N", 0.8964, 0.9148, 0.9], ["N", 0.063, 0.2837, 0.9382], ["N", 0.6841, 0.3552, 0.8575], ["Si", 0.3119, 0.2987, 0.6076], ["Si", 0.3328, 0.9805, 0.9217], ["N", 0.8853, 0.4713, 0.8854], ["N", 0.0029, 0.6358, 0.5065], ["N", 0.2757, 0.9184, 0.8784], ["N", 0.4798, 0.932, 0.8315], ["Si", 0.5272, 0.9734, 0.7839], ["Si", 0.5455, 0.0238, 0.8656], ["N", 0.525, 0.6345, 0.7995], ["N", 0.9233, 0.7839, 0.5669], ["N", 0.8956, 0.3861, 0.9705], ["Si", 0.9834, 0.0778, 0.5839], ["N", 0.7276, 0.697, 0.7533], ["N", 0.7874, 0.2912, 0.658], ["Si", 0.321, 0.56, 0.716], ["N", 0.7408, 0.6456, 0.6629], ["Si", 0.65, 0.6417, 0.9276], ["Si", 0.7148, 0.3059, 0.6127], ["Si", 0.6243, 0.1538, 0.4802], ["Si", 0.1501, 0.6582, 0.4898], ["N", 0.0451, 0.95, 0.6046], ["N", 0.7433, 0.5108, 0.8117], ["N", 0.2159, 0.5806, 0.527], ["Si", 0.983, 0.3876, 0.7962], ["N", 0.4973, 0.2188, 0.5034], ["N", 0.6363, 0.5927, 0.8774], ["N", 0.6347, 0.1936, 0.921], ["N", 0.6995, 0.0711, 0.6973], ["N", 0.8707, 0.1395, 0.9323], ["Si", 0.6323, 0.7564, 0.5445], ["N", 0.3447, 0.8972, 0.9659], ["Si", 0.9912, 0.0004, 0.6507], ["N", 0.2848, 0.2483, 0.657], ["N", 0.5511, 0.2834, 0.695], ["Si", 0.5955, 0.2623, 0.8788], ["N", 0.2298, 0.0932, 0.8181], ["N", 0.3955, 0.5113, 0.8722], ["Si", 0.0663, 0.8169, 0.584], ["Si", 0.7807, 0.9742, 0.8301], ["N", 0.6046, 0.6107, 0.543], ["N", 0.988, 0.3548, 0.5173], ["N", 0.2746, 0.6612, 0.9379], ["N", 0.0185, 0.7358, 0.9461], ["Si", 0.7375, 0.3939, 0.5453], ["N", 0.9837, 0.4692, 0.7522], ["N", 0.4643, 0.043, 0.9097], ["Si", 0.9352, 0.0601, 0.8918], ["N", 0.1121, 0.0367, 0.6802], ["Si", 0.6754, 0.56, 0.5013], ["N", 0.8466, 0.0166, 0.5667], ["N", 0.6668, 0.4321, 0.5899], ["Si", 0.3886, 0.6269, 0.908], ["Si", 0.1191, 0.1439, 0.5058], ["N", 0.0523, 0.5055, 0.8217], ["N", 0.7531, 0.7355, 0.5032], ["N", 0.5836, 0.3201, 0.7797], ["Si", 0.9473, 0.2812, 0.6469], ["N", 0.6258, 0.5989, 0.4537], ["N", 0.2543, 0.1375, 0.726], ["N", 0.6434, 0.407, 0.504], ["N", 0.8538, 0.3096, 0.8008], ["Si", 0.6652, 0.2022, 0.6747], ["N", 0.4594, 0.2985, 0.9005], ["N", 0.0348, 0.5441, 0.6731], ["N", 0.7051, 0.969, 0.9538], ["N", 0.6455, 0.5057, 0.7345], ["N", 0.1937, 0.8193, 0.5534], ["Si", 0.084, 0.5708, 0.7741], ["Si", 0.9771, 0.414, 0.9266], ["Si", 0.8248, 0.879, 0.5936], ["N", 0.123, 0.6936, 0.6082], ["Si", 0.2386, 0.9808, 0.7043], ["Si", 0.7472, 0.895, 0.9125], ["N", 0.5272, 0.6169, 0.6223], ["N", 0.3273, 0.5889, 0.5879], ["N", 0.0971, 0.8919, 0.8253], ["N", 0.7711, 0.2573, 0.567], ["Si", 0.2971, 0.4798, 0.5532], ["N", 0.1919, 0.5251, 0.7404], ["Si", 0.4785, 0.2213, 0.8021], ["N", 0.8186, 0.5239, 0.5236], ["N", 0.879, 0.086, 0.8425], ["N", 0.0851, 0.0826, 0.8865], ["Si", 0.6586, 0.5871, 0.78]]}, "structure_after_r2scan": {"lattice_angstrom": [[11.361, 0.0, 0.0], [0.0, 11.361, 0.0], [0.0, 0.0, 33.086]], "sites_fractional": [["Ge", 0.9793, 0.9672, 0.4698], ["Ge", 0.2913, 0.2847, 0.4452], ["Ge", 0.0146, 0.5063, 0.427], ["Ge", 0.2131, 0.7467, 0.4249], ["Ge", 0.5426, 0.034, 0.4217], ["Ge", 0.753, 0.2711, 0.4178], ["Ge", 0.499, 0.5021, 0.4265], ["Ge", 0.7128, 0.7189, 0.4451], ["Ge", 0.1381, 0.3696, 0.3899], ["Ge", 0.3707, 0.134, 0.3901], ["Ge", 0.0967, 0.9043, 0.3884], ["Ge", 0.3725, 0.6364, 0.3867], ["Ge", 0.6206, 0.3898, 0.3778], ["Ge", 0.8878, 0.1229, 0.385], ["Ge", 0.6362, 0.8671, 0.3882], ["Ge", 0.8722, 0.6307, 0.3901], ["Ge", 0.0101, 0.251, 0.3443], ["Ge", 0.2468, 0.0024, 0.3458], ["Ge", 0.9979, 0.7558, 0.3453], ["Ge", 0.2532, 0.5006, 0.345], ["Ge", 0.496, 0.2492, 0.3431], ["Ge", 0.7566, 0.9989, 0.3441], ["Ge", 0.5033, 0.752, 0.344], ["Ge", 0.7563, 0.5123, 0.3422], ["Ge", 0.125, 0.125, 0.3005], ["Ge", 0.375, 0.375, 0.3005], ["Ge", 0.125, 0.625, 0.3005], ["Ge", 0.375, 0.875, 0.3005], ["Ge", 0.625, 0.125, 0.3005], ["Ge", 0.875, 0.375, 0.3005], ["Ge", 0.625, 0.625, 0.3005], ["Ge", 0.875, 0.875, 0.3005], ["Ge", 0.0, 0.0, 0.2575], ["Ge", 0.25, 0.25, 0.2575], ["Ge", 0.0, 0.5, 0.2575], ["Ge", 0.25, 0.75, 0.2575], ["Ge", 0.5, 0.0, 0.2575], ["Ge", 0.75, 0.25, 0.2575], ["Ge", 0.5, 0.5, 0.2575], ["Ge", 0.75, 0.75, 0.2575], ["Ge", 0.125, 0.375, 0.2146], ["Ge", 0.375, 0.125, 0.2146], ["Ge", 0.125, 0.875, 0.2146], ["Ge", 0.375, 0.625, 0.2146], ["Ge", 0.625, 0.375, 0.2146], ["Ge", 0.875, 0.125, 0.2146], ["Ge", 0.625, 0.875, 0.2146], ["Ge", 0.875, 0.625, 0.2146], ["Ge", 0.0, 0.25, 0.1717], ["Ge", 0.25, 0.0, 0.1717], ["Ge", 0.0, 0.75, 0.1717], ["Ge", 0.25, 0.5, 0.1717], ["Ge", 0.5, 0.25, 0.1717], ["Ge", 0.75, 0.0, 0.1717], ["Ge", 0.5, 0.75, 0.1717], ["Ge", 0.75, 0.5, 0.1717], ["Ge", 0.125, 0.125, 0.1288], ["Ge", 0.375, 0.375, 0.1288], ["Ge", 0.125, 0.625, 0.1288], ["Ge", 0.375, 0.875, 0.1288], ["Ge", 0.625, 0.125, 0.1288], ["Ge", 0.875, 0.375, 0.1288], ["Ge", 0.625, 0.625, 0.1288], ["Ge", 0.875, 0.875, 0.1288], ["Ge", 0.9997, 0.0027, 0.0854], ["Ge", 0.2509, 0.2472, 0.0865], ["Ge", 0.0019, 0.4966, 0.085], ["Ge", 0.2427, 0.76, 0.0856], ["Ge", 0.505, 0.989, 0.0874], ["Ge", 0.7518, 0.2474, 0.0841], ["Ge", 0.5021, 0.5036, 0.0835], ["Ge", 0.7448, 0.749, 0.0862], ["Ge", 0.0974, 0.3292, 0.0413], ["Ge", 0.3773, 0.115, 0.0468], ["Ge", 0.1142, 0.8804, 0.0396], ["Ge", 0.3689, 0.6368, 0.043], ["Ge", 0.6216, 0.3706, 0.0404], ["Ge", 0.8669, 0.1114, 0.039], ["Ge", 0.5839, 0.8304, 0.044], ["Ge", 0.8586, 0.6117, 0.0439], ["Ge", 0.9308, 0.2206, 0.9744], ["Ge", 0.2528, 0.0032, 0.9974], ["Ge", 0.0011, 0.7221, 0.0038], ["Ge", 0.2008, 0.5052, 0.0267], ["Ge", 0.5201, 0.2117, 0.0034], ["Ge", 0.7061, 0.9756, 0.0109], ["Ge", 0.371, 0.7298, 0.9749], ["Ge", 0.7643, 0.4693, 0.9949], ["N", 0.6676, 0.9485, 0.8719], ["Si", 0.5084, 0.1293, 0.5896], ["N", 0.0651, 0.5102, 0.9129], ["N", 0.5614, 0.0049, 0.476], ["N", 0.2079, 0.9212, 0.7549], ["N", 0.9625, 0.3475, 0.6067], ["Si", 0.4415, 0.8208, 0.7026], ["N", 0.3489, 0.993, 0.52], ["Si", 0.753, 0.8216, 0.7672], ["N", 0.6713, 0.9672, 0.7855], ["Si", 0.7661, 0.0303, 0.7416], ["N", 0.487, 0.6575, 0.943], ["N", 0.5446, 0.1482, 0.842], ["Si", 0.621, 0.7081, 0.6369], ["Si", 0.2704, 0.0564, 0.7711], ["Si", 0.7331, 0.1022, 0.5503], ["N", 0.2383, 0.2104, 0.4957], ["Si", 0.9265, 0.4635, 0.4912], ["Si", 0.1491, 0.9855, 0.8534], ["Si", 0.416, 0.7217, 0.773], ["N", 0.7494, 0.7391, 0.9227], ["N", 0.0382, 0.2848, 0.6891], ["Si", 0.1143, 0.6168, 0.9451], ["Si", 0.2102, 0.6668, 0.5697], ["N", 0.1025, 0.5933, 0.9964], ["Si", 0.8692, 0.668, 0.5298], ["Si", 0.4827, 0.3609, 0.505], ["N", 0.2079, 0.2719, 0.8787], ["Si", 0.9708, 0.7766, 0.8229], ["Si", 0.0444, 0.3106, 0.5667], ["N", 0.4247, 0.4276, 0.5468], ["Si", 0.697, 0.3477, 0.8066], ["N", 0.2645, 0.5736, 0.6665], ["Si", 0.0489, 0.4329, 0.71], ["Si", 0.3937, 0.3175, 0.6769], ["Si", 0.7275, 0.4806, 0.8649], ["N", 0.6827, 0.5198, 0.9544], ["Si", 0.3553, 0.8265, 0.8482], ["N", 0.7925, 0.8871, 0.7244], ["N", 0.8799, 0.0968, 0.7595], ["Si", 0.9113, 0.1631, 0.8026], ["N", 0.8308, 0.9026, 0.6456], ["Si", 0.5332, 0.5094, 0.5798], ["Si", 0.1635, 0.8144, 0.7876], ["N", 0.0512, 0.7079, 0.7825], ["N", 0.3959, 0.3904, 0.6298], ["N", 0.3374, 0.29, 0.8189], ["N", 0.4177, 0.7137, 0.8727], ["Si", 0.3413, 0.3471, 0.8695], ["Si", 0.1491, 0.1753, 0.6885], ["N", 0.7534, 0.1465, 0.5011], ["N", 0.2188, 0.7743, 0.48], ["N", 0.3906, 0.4196, 0.7167], ["Si", 0.1229, 0.5926, 0.6493], ["Si", 0.4697, 0.1712, 0.9333], ["Si", 0.9868, 0.5439, 0.8683], ["N", 0.8348, 0.3422, 0.4589], ["N", 0.2379, 0.0884, 0.9455], ["N", 0.6232, 0.1779, 0.4319], ["Si", 0.3743, 0.544, 0.6328], ["N", 0.5932, 0.1821, 0.6258], ["N", 0.8334, 0.8348, 0.8108], ["N", 0.6792, 0.7827, 0.5923], ["N", 0.4254, 0.0851, 0.7742], ["Si", 0.6946, 0.6061, 0.7091], ["N", 0.2977, 0.7598, 0.805], ["N", 0.4833, 0.847, 0.7533], ["N", 0.6695, 0.1385, 0.999], ["N", 0.3853, 0.6732, 0.7256], ["Si", 0.713, 0.9083, 0.6807], ["Si", 0.2282, 0.8912, 0.514], ["N", 0.5784, 0.8239, 0.6717], ["N", 0.0482, 0.2486, 0.8075], ["Si", 0.3532, 0.1459, 0.5236], ["N", 0.0555, 0.1568, 0.5559], ["N", 0.3318, 0.8989, 0.6827], ["N", 0.5828, 0.048, 0.5557], ["Si", 0.1436, 0.1823, 0.9149], ["N", 0.9437, 0.1233, 0.6316], ["Si", 0.4981, 0.9517, 0.5194], ["N", 0.1191, 0.9846, 0.5003], ["N", 0.4091, 0.3991, 0.4599], ["Si", 0.8843, 0.2344, 0.4899], ["N", 0.9874, 0.1379, 0.4733], ["Si", 0.9033, 0.7584, 0.9105], ["N", 0.9554, 0.6916, 0.8662], ["Si", 0.1906, 0.2281, 0.8281], ["N", 0.5042, 0.813, 0.528], ["N", 0.1369, 0.6075, 0.4397], ["Si", 0.7139, 0.109, 0.9487], ["Si", 0.5317, 0.3758, 0.7335], ["N", 0.1969, 0.3538, 0.5747], ["Si", 0.4909, 0.5962, 0.8508], ["N", 0.3714, 0.1767, 0.5778], ["N", 0.8814, 0.9056, 0.9015], ["N", 0.0472, 0.2742, 0.939], ["N", 0.6669, 0.3452, 0.8577], ["Si", 0.2962, 0.2854, 0.6083], ["Si", 0.3166, 0.9699, 0.9223], ["N", 0.8679, 0.4617, 0.8864], ["N", 0.9852, 0.6187, 0.5032], ["N", 0.259, 0.9067, 0.8793], ["N", 0.4633, 0.9209, 0.8322], ["Si", 0.5108, 0.9613, 0.7844], ["Si", 0.5295, 0.0129, 0.8663], ["N", 0.508, 0.6226, 0.8002], ["N", 0.9086, 0.7672, 0.5674], ["N", 0.8813, 0.3788, 0.9715], ["Si", 0.9683, 0.0645, 0.5842], ["N", 0.7091, 0.6854, 0.7537], ["N", 0.7713, 0.2772, 0.6588], ["Si", 0.3027, 0.5471, 0.7166], ["N", 0.7255, 0.6357, 0.6633], ["Si", 0.6356, 0.6335, 0.9279], ["Si", 0.6982, 0.2932, 0.6136], ["Si", 0.6106, 0.1475, 0.4823], ["Si", 0.1331, 0.6451, 0.4901], ["N", 0.0292, 0.9369, 0.605], ["N", 0.7263, 0.4989, 0.8115], ["N", 0.2005, 0.5699, 0.5276], ["Si", 0.9652, 0.375, 0.7969], ["N", 0.4815, 0.2098, 0.5042], ["N", 0.6211, 0.5815, 0.8782], ["N", 0.6199, 0.1824, 0.9209], ["N", 0.6833, 0.0582, 0.6978], ["N", 0.8566, 0.1297, 0.9334], ["Si", 0.6182, 0.7448, 0.5452], ["N", 0.33, 0.8866, 0.9665], ["Si", 0.9743, 0.9869, 0.6511], ["N", 0.2681, 0.2345, 0.6577], ["N", 0.5337, 0.2709, 0.6957], ["Si", 0.5798, 0.2508, 0.8787], ["N", 0.2129, 0.0809, 0.8188], ["N", 0.3795, 0.499, 0.8728], ["Si", 0.0504, 0.8035, 0.5847], ["Si", 0.764, 0.9621, 0.8308], ["N", 0.5892, 0.5994, 0.5442], ["N", 0.9755, 0.3408, 0.5188], ["N", 0.2606, 0.6481, 0.9394], ["N", 0.0049, 0.7268, 0.947], ["Si", 0.7218, 0.3825, 0.5463], ["N", 0.966, 0.4555, 0.7526], ["N", 0.4477, 0.0329, 0.9102], ["Si", 0.9195, 0.0508, 0.8925], ["N", 0.0946, 0.0224, 0.681], ["Si", 0.6625, 0.5509, 0.5027], ["N", 0.8317, 0.0021, 0.5673], ["N", 0.6497, 0.4188, 0.5908], ["Si", 0.3719, 0.6142, 0.9084], ["Si", 0.1051, 0.1334, 0.5062], ["N", 0.0324, 0.4936, 0.8224], ["N", 0.7396, 0.7177, 0.5045], ["N", 0.5658, 0.3092, 0.7802], ["Si", 0.9296, 0.2663, 0.6482], ["N", 0.6154, 0.5885, 0.4544], ["N", 0.2355, 0.1232, 0.7268], ["N", 0.6277, 0.3972, 0.5053], ["N", 0.8363, 0.2966, 0.8015], ["Si", 0.6479, 0.1891, 0.6754], ["N", 0.4435, 0.2862, 0.9005], ["N", 0.0184, 0.527, 0.6726], ["N", 0.6901, 0.9605, 0.9549], ["N", 0.6264, 0.4947, 0.7344], ["N", 0.1792, 0.8078, 0.555], ["Si", 0.0651, 0.5578, 0.7748], ["Si", 0.9609, 0.4045, 0.9273], ["Si", 0.8103, 0.8642, 0.5942], ["N", 0.1064, 0.6803, 0.6089], ["Si", 0.2207, 0.9686, 0.7052], ["Si", 0.7323, 0.8862, 0.9137], ["N", 0.5105, 0.6048, 0.6232], ["N", 0.3102, 0.5772, 0.589], ["N", 0.08, 0.8804, 0.826], ["N", 0.7572, 0.245, 0.5683], ["Si", 0.281, 0.4689, 0.554], ["N", 0.1725, 0.5131, 0.7405], ["Si", 0.4623, 0.2093, 0.8025], ["N", 0.805, 0.5092, 0.5245], ["N", 0.8628, 0.0737, 0.8432], ["N", 0.0693, 0.072, 0.8874], ["Si", 0.6406, 0.575, 0.7801]]}, "definitions": "The barrier for holes is the channel's valence edge less the insulator's, and that for electrons is the insulator's conduction edge less the channel's. By our own rule, the glass's valence edge passes over one filled level for every 20 anions, which in oxides usually puts it 0.2 to 0.7 eV under the highest, and with nitrogen can put it further. Its conduction edge passes over up to as many empty levels that are spread over fewer than ten atoms.", "notes_on_the_results": {"why_null": "Most of this design's stacks have no gap, so charge can cross their interfaces and pin the line-up. The mean barriers are left null, as are those of each stack with no gap."}, "run_times": ["r²SCAN and HSE06 on the channel's crystal in our DFT code (8 atoms): 44 s on 16 vCPUs (Intel Xeon).", "melt, quench and vibrations of the glass with PET-MAD, 6 runs (133 atoms): 1,193 to 2,616 s each on 4 vCPUs (AMD EPYC, Intel Xeon).", "r²SCAN relaxation of the glass in our DFT code, 4 runs (133 atoms): 79 to 290 s each on 16 vCPUs (AMD EPYC, Intel Xeon).", "levels of the glass in our DFT code, once with HSE06 and twice with dielectric-dependent PBE0, 4 runs (133 atoms): 159 to 554 s each on 16 vCPUs (AMD EPYC).", "r²SCAN relaxation of the glass in our DFT code, with no result, 2 runs: 426 to 489 s each on 16 vCPUs (AMD EPYC, Intel Xeon).", "melt and quench of the insulator on the channel with PET-MAD, 10 runs (269 atoms): 846 to 1,929 s each on 16 vCPUs (AMD EPYC, Intel Xeon).", "r²SCAN relaxation of the stack in our DFT code, 10 runs (269 atoms): 257 to 773 s each on 16 vCPUs (AMD EPYC, Intel Xeon)."]}